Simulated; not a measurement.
{"formula": "Sr2InF7", "space_group": "P2_1/c", "property": "relaxed structure and formation energy", "method": {"name": "r²SCAN", "program": "dft", "known_error": "On oxides and halides in our tests, it missed measured formation enthalpies by 0.07 eV per atom and volumes by 1% on average. Its competing phases and elements may have used any of our builds. Put on one zero, their energies agreed within 0.13 meV per atom in nine of ten, but about one magnetic run in fifty ended in another state."}, "notes": ["A learned potential took the relaxation's first steps, and DFT finished it. No distortion of lower symmetry was looked for, except any that an order of spins or orbitals brings, so the crystal may be unstable against one.", "The hull is built from a list of measured and predicted phases of these elements, in the same method. Most of those were relaxed by a learned potential and then loosely by DFT, which in a few left the potential's cell as it was.", "A label such as Sr1 counts that element's sites, in the structure's order.", "The formation energy is relative to fcc Sr (ferromagnetic in r²SCAN, unlike the real metal; the moments lower that metal by about 8 meV per Sr atom), tetragonal In and F₂ molecules.", "Our list of phases has no other structure of this formula, so none was compared.", "The gap of a halide in r²SCAN is typically 25 to 35% too narrow, by our tests."], "values": {"formation_energy_eV_per_atom": -3.703, "energy_above_hull_meV_per_atom": 0, "cohesive_energy_eV_per_atom": 4.92, "band_gap_eV": 6.03, "gap_is_direct": false, "least_direct_gap_eV": 6.05, "density_g_per_cm3": 5.04, "volume_Å3_per_atom": 13.93, "magnetic_order": "none", "dimensions_of_bonding": 3, "is_polar": false, "nearest_neighbours_Å": {"In–F": 2.1, "Sr–F": 2.45}, "neighbours": {"Sr1 and Sr2": "10 F (9 at 2.45 to 2.65 and 1 at 3.19 to 3.23 Å) [more F from 3.75 Å]", "In": "7 F at 2.10 to 2.19 Å", "F1, F2, F6 and F7": "1 In at 2.14 to 2.19 Å and 3 Sr at 2.50 to 2.65 Å", "F3 and F4": "1 In at 2.10 Å and 3 Sr (2 at 2.56 to 2.62 and 1 at 3.19 to 3.23 Å)", "F5": "1 In at 2.15 Å and 2 Sr at 2.45 and 2.46 Å"}, "shortest_distances_of_other_pairs_Å": {"Sr–In": 3.63, "Sr–Sr": 3.92}, "lowest_mixture_of_other_formulas": [{"formula": "SrIn2F8", "space_group": "C2/m", "share_of_atoms": 0.55, "formation_energy_eV_per_atom": -3.212, "structure_is_by_analogy": true}, {"formula": "SrF2", "space_group": "Fm-3m", "share_of_atoms": 0.45, "formation_energy_eV_per_atom": -4.24, "structure_is_from": "the Materials Project"}], "energy_above_that_mixture_meV_per_atom": -28}, "measured": ["Measured at an unlisted temperature: a = 5.466 Å, b = 12.243 Å, c = 8.255 Å and β = 90.54° (Scheffler and Hoppe, Journal of Fluorine Chemistry 25, 27, 1984; COD 1534557). The relaxed volume is 0.8% larger. In the measured cell, the relaxed fractional coordinates put every atom within 0.04 Å of its measured place.", "Measured: volume 13.81 Å³/atom (diffraction)."], "structure": {"cell": {"a": 5.46, "b": 12.288, "c": 8.302, "beta": 90.65}, "sites": [["Sr", "4e", 0.2366, 0.0622, 0.3244], ["Sr", "4e", 0.2359, 0.7211, 0.4457], ["In", "4e", 0.2795, 0.1251, 0.7874], ["F", "4e", 0.0126, 0.2448, 0.3065], ["F", "4e", 0.0139, 0.1043, 0.5899], ["F", "4e", 0.2003, 0.5419, 0.2879], ["F", "4e", 0.2079, 0.1414, 0.0348], ["F", "4e", 0.368, 0.5729, 0.6256], ["F", "4e", 0.4941, 0.1042, 0.5745], ["F", "4e", 0.4947, 0.229, 0.2981]], "relaxed_in": "r²SCAN", "before_relaxation": {"source": "a measured one from the Crystallography Open Database", "space_group": "P2_1/c", "cell": {"a": 5.466, "b": 12.243, "c": 8.255, "beta": 90.54}, "sites": [["Sr", "4e", 0.2366, 0.062, 0.3242], ["Sr", "4e", 0.2367, 0.721, 0.4461], ["In", "4e", 0.2795, 0.1252, 0.7866], ["F", "4e", 0.0121, 0.2456, 0.3052], ["F", "4e", 0.0138, 0.1043, 0.5909], ["F", "4e", 0.2004, 0.5411, 0.2875], ["F", "4e", 0.2082, 0.1414, 0.0311], ["F", "4e", 0.372, 0.5734, 0.6272], ["F", "4e", 0.4912, 0.1045, 0.5751], ["F", "4e", 0.4908, 0.2294, 0.2957]]}}, "notes_on_the_results": {"notes": ["Through its 10 F, each Sr shares faces with 2 Sr and 1 In, edges with 5 Sr and 3 In, and corners with 3 Sr and 1 In. Through its 7 F, In shares faces with 2 Sr, edges with 6 Sr, and corners with 2 Sr.", "The relaxed crystal is itself among the listed phases, one from the Materials Project, and the Materials Project or the COD lists a sample in its space group.", "No moments survive from a start with parallel spins.", "The band gap is indirect, from a point near k = (0.28, 0, 0.05) to Γ. The least direct gap lies at Γ. Here k is in the reciprocal axes of the conventional cell."]}, "run_times": {"relaxation_and_ground_state": ["The learned potential PET-MAD, first guess at the structure, which DFT may not use (40 atoms): 23 s on 4 vCPUs (AMD EPYC).", "r²SCAN single point, 2 runs (40 atoms): 11 s (24 k-points, spin-polarised) and 25 s (84 k-points) on 16 vCPUs (AMD EPYC).", "r²SCAN relaxation (40 atoms, 24 k-points, 4 steps): 11 s on 16 vCPUs (AMD EPYC).", "r²SCAN single point with band energies, 2 runs (40 atoms, 24 k-points): 13 s (bands at 15 k-points) and 34 s (bands at 75 k-points) on 16 vCPUs (AMD EPYC).", "Together these used 27 vCPU-minutes."]}}